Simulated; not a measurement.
{"formula": "MnAl2Te4", "space_group": "Fd-3m", "property": "relaxed structure and formation energy", "method": {"name": "r²SCAN+rVV10", "program": "dft"}, "notes": ["A learned potential took the relaxation's first steps, and DFT finished it. No distortion of lower symmetry was looked for, except any that an order of spins or orbitals brings, so the crystal may be unstable against one.", "The values with spin–orbit coupling rest on a further run, with no atom moved and the spins started along c. All the others leave it out.", "The hull is built from a list of measured and predicted phases of these elements, in the same method. Most of those were relaxed by a learned potential and then loosely by DFT, which in a few left the potential's cell as it was.", "In our tests the cohesive energies of 22 transition metals missed by 0.4 eV per atom on average, and a compound carries its elements' errors in proportion.", "The formation energy is relative to antiferromagnetic δ-Mn (lower in r²SCAN+rVV10 than its usual form), fcc Al and trigonal Te.", "Its gap is called direct or indirect in the zone of the magnetic cell, which is twice as large as the crystal's primitive cell and folds its bands.", "Without a U, the gap in r²SCAN+rVV10 of a compound with moments on an open d shell can be several times too narrow.", "r²SCAN+rVV10 can choose the wrong magnetic order, or give one to a crystal that really has none."], "caution": "Some of these results are doubtful; see the notes after them.", "values": {"formation_energy_eV_per_atom": -0.488, "energy_above_hull_meV_per_atom": 61, "cohesive_energy_eV_per_atom": 3.48, "band_gap_eV": 0.49, "gap_is_direct": false, "least_direct_gap_eV": 0.78, "density_g_per_cm3": 5.26, "volume_Å3_per_atom": 27.94, "magnetic_order": "antiferromagnetic", "kind_of_order_is_decided_in_this_method": true, "net_moment_μB_per_formula_unit": 0.0, "formation_energy_with_spin_orbit_eV_per_atom": -0.479, "band_gap_with_spin_orbit_eV": 0.44, "dimensions_of_bonding": 3, "is_polar": false, "nearest_neighbours_Å": {"Mn–Te": 2.7, "Al–Te": 2.8}, "neighbours": {"Mn": "4 Te at 2.70 Å [MnTe₄ tetrahedron]", "Al": "6 Te at 2.80 Å [AlTe₆ octahedron, angles 86 to 94°]", "Te": "1 Mn at 2.70 Å and 3 Al at 2.80 Å"}, "lowest_mixture_of_other_formulas": [{"formula": "Al2Te3", "space_group": "P2_1/c", "share_of_atoms": 0.714, "formation_energy_eV_per_atom": -0.526, "structure_is_from": "the Materials Project"}, {"formula": "MnTe", "space_group": "P4/nmm", "share_of_atoms": 0.286, "formation_energy_eV_per_atom": -0.568, "structure_is_from": "our own calculations"}], "energy_above_that_mixture_meV_per_atom": 50}, "structure": {"origin_choice": 2, "cell": {"a": 11.609}, "sites": [["Mn", "8a", 0.125, 0.125, 0.125], ["Al", "16d", 0.5, 0.5, 0.5], ["Te", "32e", 0.2593, 0.2593, 0.2593]], "relaxed_in": "r²SCAN+rVV10", "before_relaxation": {"source": "a guess, made by putting other elements into another crystal's structure, and relaxing or resizing it with learned potentials", "space_group": "Fd-3m", "origin_choice": 2, "cell": {"a": 11.659}, "sites": [["Mn", "8a", 0.125, 0.125, 0.125], ["Al", "16d", 0.5, 0.5, 0.5], ["Te", "32e", 0.2594, 0.2594, 0.2594]]}}, "notes_on_the_results": {"notes": ["Through its 4 Te, Mn shares corners with 12 Al. Through its 6 Te, Al shares edges with 6 Al, and corners with 6 Mn.", "The crystal lies 61 meV per atom above another structure of this formula, one built by analogy with a form of MnIn₂Te₄, in space group I-4. That structure has a formation energy of −0.549 eV per atom and 31.5 Å³ per atom, and is listed with 7 atoms in its primitive cell. On its own mesh of k-points, that structure's gap is 1.4 eV in r²SCAN+rVV10 (a full calculation may find another magnetic order, and a gap that differs by about 1 eV).", "The MnTe in the mixture lies 12 meV per atom below its usual form, which is in space group P6_3/mmc (COD 1537607).", "Another structure of this formula, one from the Materials Project in space group I-42m, lies 51 meV per atom below the crystal.", "The relaxed crystal is itself among the listed phases, one built by analogy with a form of MnAl₂S₄."], "on_the_method": {"known_error": "On compounds with a large volume per atom in our tests, it missed measured formation enthalpies by 0.06 eV per atom and volumes by 1.7% on average. Its competing phases and elements may have used any of our builds. Put on one zero, their energies agreed within 0.13 meV per atom in nine of ten, but about one magnetic run in fifty ended in another state."}}, "run_times": {"relaxation_and_ground_state": ["The learned potential PET-OMat, first guess at the structure, which DFT may not use (14 atoms): 8 s on 4 vCPUs (Intel Xeon).", "r²SCAN+rVV10 single point, 5 runs (14 atoms, spin-polarised): from 15 s (3×3×3 k-mesh) to 28 s (128 k-points) on 4 vCPUs (Intel Xeon), summing to 1.9 min.", "r²SCAN+rVV10 single point, 4 runs (28 atoms, spin-polarised): from 13 s to 26 s (both of those: 32 k-points, light settings) on 16 vCPUs (Intel Xeon), summing to 72 s.", "r²SCAN+rVV10 relaxation (14 atoms, 4×4×4 k-mesh, spin-polarised, 5 steps): 10 s on 16 vCPUs (Intel Xeon).", "r²SCAN+rVV10 single point with band energies, 3 runs (28 atoms, spin-polarised): from 27 s (64 k-points, bands at 15 k-points) to 2.2 min (64 k-points, bands at 66 k-points) on 16 vCPUs (Intel Xeon), summing to 3.4 min.", "r²SCAN+rVV10+SOC single point with band energies (28 atoms, 3×3×3 k-mesh, bands at 13 k-points): 1.9 min on 16 vCPUs (Intel Xeon).", "Together these used 1.9 vCPU-hours."]}}